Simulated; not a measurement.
{"formula": "K2TlCaCl6", "space_group": "P2_1/c", "property": "relaxed structure and formation energy", "method": {"name": "r²SCAN+rVV10", "program": "our DFT code"}, "notes": ["A learned potential took the relaxation's first steps, and DFT finished it. No distortion of lower symmetry was looked for, except any that an order of spins or orbitals brings, so the crystal may be unstable against one.", "The values with spin–orbit coupling rest on a further run, with no atom moved and the spins started along c. All the others leave it out. In our tests on six compounds, our DFT code and VASP differed by 0.01 eV per atom on average in the coupling's effect on the formation energy.", "The hull is built from a list of measured and predicted phases of these elements, in the same method. Most of those were relaxed by a learned potential and then loosely by DFT, which in a few left the potential's cell as it was.", "Without spin–orbit coupling, which lowers free atoms of Tl, Pb, Bi and Po, the cohesive energy is too high.", "A label such as Cl1 counts that element's sites, in the structure's order.", "The formation energy is relative to bcc K, hcp Tl, fcc Ca and Cl₂ molecules.", "Our list of phases has no other structure of this formula, so none was compared.", "Its gap is called direct or indirect in the zone of the magnetic cell, which is twice as large as the crystal's primitive cell and folds its bands.", "r²SCAN+rVV10 can choose the wrong magnetic order, or give one to a crystal that really has none."], "caution": "Some of these results are doubtful; see the notes after them.", "values": {"formation_energy_eV_per_atom": -2.036, "energy_above_hull_meV_per_atom": 74, "cohesive_energy_eV_per_atom": 3.46, "band_gap_eV": 0.43, "gap_is_direct": false, "least_direct_gap_eV": 0.46, "density_g_per_cm3": 3.11, "volume_Å3_per_atom": 28.56, "magnetic_order": "antiferromagnetic", "kind_of_order_is_decided_in_this_method": true, "net_moment_μB_per_formula_unit": 0.0, "formation_energy_with_spin_orbit_eV_per_atom": -2.022, "band_gap_with_spin_orbit_eV": 0.43, "dimensions_of_bonding": 3, "is_polar": false, "nearest_neighbours_Å": {"Ca–Cl": 2.71, "Tl–Cl": 2.8, "K–Cl": 3.08}, "neighbours": {"K": "8 Cl at 3.08 to 3.68 Å [1 more Cl at 4.30 Å]", "Tl": "6 Cl (2 at 2.80, 2 at 2.82 and 2 at 2.83 Å) [TlCl₆ octahedron]", "Ca": "6 Cl (2 at 2.71, 2 at 2.72 and 2 at 2.73 Å) [CaCl₆ octahedron]", "Cl1": "1 Ca at 2.72 Å, 1 Tl at 2.83 Å and 3 K (1 at 3.11, 1 at 3.31 and 1 at 3.63 Å)", "Cl2": "1 Ca at 2.73 Å, 1 Tl at 2.82 Å and 3 K (1 at 3.12, 1 at 3.31 and 1 at 3.68 Å)", "Cl3": "1 Ca at 2.71 Å, 1 Tl at 2.80 Å and 2 K at 3.08 and 3.10 Å"}, "lowest_mixture_of_other_formulas": [{"formula": "KCaCl3", "space_group": "Cmcm", "share_of_atoms": 0.5, "formation_energy_eV_per_atom": -2.634, "structure_is_by_analogy": true}, {"formula": "K3TlCl6", "space_group": "P2_1/c", "share_of_atoms": 0.333, "formation_energy_eV_per_atom": -1.805, "structure_is_by_analogy": true}, {"formula": "Tl2Cl3", "space_group": "Pnma", "share_of_atoms": 0.167, "formation_energy_eV_per_atom": -1.147, "structure_is_from": "the Materials Project"}], "energy_above_that_mixture_meV_per_atom": 74}, "structure": {"cell": {"a": 7.122, "b": 7.713, "c": 12.535, "beta": 123.95}, "sites": [["K", "4e", 0.2159, 0.0873, 0.7492], ["Tl", "2a", 0, 0, 0], ["Ca", "2d", 0.5, 0, 0.5], ["Cl", "4e", 0.1301, 0.1858, 0.4421], ["Cl", "4e", 0.2628, 0.6972, 0.4397], ["Cl", "4e", 0.3754, 0.0369, 0.2538]], "relaxed_in": "r²SCAN+rVV10", "before_relaxation": {"source": "a calculated one from the Alexandria database", "space_group": "P2_1/c", "cell": {"a": 7.401, "b": 7.789, "c": 12.939, "beta": 124.62}, "sites": [["K", "4e", 0.2234, 0.0746, 0.7495], ["Tl", "2a", 0, 0, 0], ["Ca", "2d", 0.5, 0, 0.5], ["Cl", "4e", 0.1423, 0.1925, 0.442], ["Cl", "4e", 0.2513, 0.7053, 0.4395], ["Cl", "4e", 0.3712, 0.0382, 0.2557]]}}, "notes_on_the_results": {"notes": ["Through its 6 Cl, Tl shares corners with 6 Ca. Through its 6 Cl, Ca shares corners with 6 Tl. That count leaves out K.", "Spin–orbit coupling changes the gap by at most a third, and on average narrows the direct gaps by under a third of the least one, so the bands are taken not to be inverted by it. Its band edges weren't searched for again with spin–orbit coupling, so its gap with that may be too wide.", "In r²SCAN+rVV10, a gap as narrow as this crystal's is often half the real one, or less.", "By the formula's charges, its Tl has a partly filled s shell, so in the real crystal those ions may split into two valences, and have no moments. In our tests the lowest forms of BaBiO₃, SrBiO₃ and BiO₂ had two Bi sites and no moments."], "on_the_method": {"known_error": "On compounds with a large volume per atom in our tests, it missed measured formation enthalpies by 0.06 eV per atom and volumes by 1.7% on average. Its competing phases and elements may have used any of our builds. Put on one zero, their energies agreed within 0.13 meV per atom in nine of ten, but about one magnetic run in fifty ended in another state."}}, "run_times": {"relaxation_and_ground_state": ["The learned potential PET-MAD, first guess at the structure, which DFT may not use (20 atoms): 13 s on 4 vCPUs (AMD EPYC).", "Our DFT code, r²SCAN+rVV10 single point, 11 runs (spin-polarised): from 9 s (20 atoms, 24 k-points, light settings) to 34 s (40 atoms, 36 k-points) on 16 vCPUs (Intel Xeon), summing to 3.7 min.", "Our DFT code, r²SCAN+rVV10 single point (20 atoms, 24 k-points, light settings): 19 s on 4 vCPUs (Intel Xeon).", "Our DFT code, r²SCAN+rVV10 relaxation (20 atoms, 36 k-points, spin-polarised, 5 steps): 30 s on 16 vCPUs (Intel Xeon).", "Our DFT code, r²SCAN+rVV10 single point with band energies, 3 runs (40 atoms, spin-polarised): from 64 s (12 k-points, bands at 14 k-points) to 3.1 min (36 k-points, bands at 62 k-points) on 16 vCPUs (Intel Xeon), summing to 6.4 min.", "Our DFT code, r²SCAN+rVV10+SOC single point with band energies (40 atoms, 12 k-points, bands at 14 k-points): 5.1 min on 16 vCPUs (Intel Xeon).", "Together these used 4.2 vCPU-hours."]}}